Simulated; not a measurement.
{"formula": "CrAsSe3", "space_group": "Pnma", "property": "phonon spectrum", "method": {"name": "harmonic phonons by finite displacements in r²SCAN+rVV10", "program": "The DFT code for the forces and phonopy 4.13 for the interpolation, with our own scripts for the force constants and sums", "known_error": "In our tests of r²SCAN on magnetic insulators, mostly with a U, the highest optical frequency at Γ, without any longitudinal shift, was typically 1% from the measured one and at worst 35% (17 crystals), and the entropy, which lacks the spins' part, up to 22% too low (4)."}, "notes": ["The force constants are from frozen waves at 8 distinct wavevectors, on a superlattice that is at least 7 Å across.", "The LO–TO splitting is from Born charges and ε∞ found by perturbation theory with PBEsol+U, on the crystal as relaxed in PBEsol+U, with a U of 2.8 eV on Cr, so the longitudinal modes and the highest frequency are less sure than the rest.", "The optical frequencies at Γ are without the shift of the longitudinal modes.", "The sums over the modes are given whether or not the crystal survives to each temperature, and leave out anharmonicity, thermal expansion and the spins' part.", "An instability between the calculated wavevectors could be missed, as could a weak one to a uniform strain.", "The Debye temperature is that of a Debye spectrum with the same mean frequency, and can lie far from the usual one, which rests on the sound waves.", "The dispersion's lines are in the reciprocal axes of the conventional cell, and run from Γ up to the wave that doubles the primitive cell. A point with * is interpolated, which is least sure for the lowest branches, and can make a real mode imaginary. At ζ = 0 the longitudinal modes have their shift for that direction. On a superlattice under 10 Å across, a low mode with * can be off by half or more, as one was in our test of HfVGe.", "Wavevectors q are in the reciprocal axes of the conventional cell.", "The remaining notes are on the crystal's structure and ground state.", "Without a U, the gap in r²SCAN+rVV10 of a compound with moments on an open d shell can be several times too narrow.", "r²SCAN+rVV10 can choose the wrong magnetic order, or give one to a crystal that really has none."], "caution": "Some of these results are doubtful; see the notes after them.", "values": {"has_imaginary_modes": false, "highest_frequency_cm-1": 290, "optical_frequencies_at_gamma_cm-1": [33, 35, 42, 44, 59, 60, 64, 65, 74, 74, 76, 84, 90, 92, 98, 104, 104, 123, 128, 136, 136, 138, 146, 146, 148, 148, 156, 159, 163, 164, 165, 181, 182, 182, 184, 185, 187, 210, 213, 215, 224, 245, 246, 249, 249, 250, 250, 250, 250, 266, 268, 272, 275, 284, 285, 287, 288], "highest_longitudinal_frequency_at_gamma_cm-1": 289, "frequencies_at_zone_boundary_cm-1": {"q = (0, 0, 1/2)": [22, 22, 23, 23, 31, 31, 58, 58, 62, 62, 68, 68, 83, 83, 87, 87, 93, 93, 104, 104, 126, 126, 136, 136, 140, 140, 147, 147, 155, 155, 160, 160, 164, 164, 182, 182, 184, 184, 185, 185, 212, 212, 224, 224, 246, 246, 249, 249, 249, 249, 250, 250, 267, 267, 274, 274, 285, 285, 289, 289], "q = (1/2, 0, 1/2)": [27, 27, 32, 32, 47, 47, 47, 47, 59, 59, 71, 71, 72, 72, 84, 84, 92, 92, 102, 102, 118, 118, 143, 143, 144, 144, 145, 145, 154, 154, 158, 158, 172, 172, 182, 182, 183, 183, 183, 183, 212, 212, 216, 216, 245, 245, 251, 251, 251, 251, 257, 257, 263, 263, 278, 278, 286, 286, 288, 288], "q = (1/2, 0, 0)": [27, 27, 36, 36, 45, 45, 50, 50, 53, 53, 71, 71, 72, 72, 84, 84, 93, 93, 102, 102, 118, 118, 143, 143, 143, 143, 145, 145, 154, 154, 159, 159, 171, 171, 182, 182, 183, 183, 183, 183, 212, 212, 217, 217, 245, 245, 251, 251, 251, 251, 258, 258, 263, 263, 279, 279, 284, 284, 290, 290], "q = (0, 1/2, 1/2)": [66, 66, 68, 68, 88, 88, 88, 88, 94, 94, 102, 102, 104, 104, 106, 106, 135, 135, 137, 137, 142, 142, 144, 144, 149, 149, 153, 153, 154, 154, 155, 155, 174, 174, 179, 179, 188, 188, 190, 190, 211, 211, 212, 212, 218, 218, 218, 218, 238, 238, 239, 239, 260, 260, 262, 262, 278, 278, 281, 281], "q = (1/2, 1/2, 0)": [67, 67, 67, 67, 92, 92, 92, 92, 96, 96, 96, 96, 103, 103, 103, 103, 133, 133, 133, 133, 142, 142, 142, 142, 155, 155, 155, 155, 157, 157, 157, 157, 175, 175, 175, 175, 189, 189, 189, 189, 212, 212, 212, 212, 219, 219, 219, 219, 238, 238, 238, 238, 259, 259, 259, 259, 282, 282, 282, 282], "q = (1/2, 1/2, 1/2)": [67, 67, 67, 67, 93, 93, 93, 93, 96, 96, 96, 96, 102, 102, 102, 102, 133, 133, 133, 133, 142, 142, 142, 142, 155, 155, 155, 155, 156, 156, 156, 156, 175, 175, 175, 175, 189, 189, 189, 189, 211, 211, 211, 211, 220, 220, 220, 220, 239, 239, 239, 239, 259, 259, 259, 259, 282, 282, 282, 282], "q = (0, 1/2, 0)": [67, 67, 67, 67, 86, 86, 88, 88, 95, 95, 101, 101, 104, 104, 106, 106, 136, 136, 138, 138, 142, 142, 144, 144, 148, 148, 153, 153, 154, 154, 157, 157, 175, 175, 178, 178, 188, 188, 190, 190, 211, 211, 213, 213, 217, 217, 219, 219, 238, 238, 238, 238, 261, 261, 262, 262, 279, 279, 280, 280]}, "dispersion_cm-1": {"(ζ, 0, 0)": {"ζ = 0": [0, 0, 0, 33, 35, 43, 44, 59, 60, 64, 65, 74, 76, 76, 84, 90, 92, 98, 104, 104, 125, 128, 136, 136, 138, 146, 146, 148, 148, 156, 159, 163, 164, 169, 181, 182, 182, 184, 185, 187, 210, 213, 215, 224, 245, 246, 249, 249, 250, 250, 250, 259, 266, 268, 275, 275, 284, 285, 287, 289], "ζ = 1/4*": [17, 24, 28, 29, 37, 40, 49, 57, 59, 59, 66, 68, 79, 81, 83, 86, 88, 96, 103, 103, 122, 123, 139, 139, 140, 145, 146, 147, 149, 157, 158, 162, 167, 170, 181, 182, 182, 184, 185, 186, 209, 215, 217, 220, 245, 245, 250, 250, 251, 251, 254, 259, 263, 266, 277, 278, 283, 285, 288, 290], "ζ = 1/2": [27, 27, 36, 36, 45, 45, 50, 50, 53, 53, 71, 71, 72, 72, 84, 84, 93, 93, 102, 102, 118, 118, 143, 143, 143, 143, 145, 145, 154, 154, 159, 159, 171, 171, 182, 182, 183, 183, 183, 183, 212, 212, 217, 217, 245, 245, 251, 251, 251, 251, 258, 258, 263, 263, 279, 279, 284, 284, 290, 290]}, "(0, ζ, 0)": {"ζ = 0": [0, 0, 0, 33, 35, 42, 44, 59, 60, 64, 65, 74, 74, 76, 84, 92, 93, 98, 104, 104, 123, 128, 136, 138, 142, 146, 146, 148, 148, 156, 159, 163, 164, 165, 181, 182, 184, 185, 187, 202, 210, 213, 215, 224, 245, 246, 249, 249, 250, 250, 250, 260, 266, 268, 272, 275, 284, 285, 287, 288], "ζ = 1/4*": [30, 43, 49, 50, 54, 54, 71, 73, 73, 77, 91, 94, 101, 101, 104, 106, 114, 119, 122, 122, 137, 139, 140, 140, 142, 148, 150, 152, 152, 155, 157, 162, 168, 169, 173, 179, 194, 195, 198, 203, 211, 212, 213, 214, 230, 231, 232, 234, 252, 252, 254, 255, 256, 258, 260, 262, 275, 279, 279, 282], "ζ = 1/2": [67, 67, 67, 67, 86, 86, 88, 88, 95, 95, 101, 101, 104, 104, 106, 106, 136, 136, 138, 138, 142, 142, 144, 144, 148, 148, 153, 153, 154, 154, 157, 157, 175, 175, 178, 178, 188, 188, 190, 190, 211, 211, 213, 213, 217, 217, 219, 219, 238, 238, 238, 238, 261, 261, 262, 262, 279, 279, 280, 280]}, "(0, 0, ζ)": {"ζ = 0": [0, 0, 0, 33, 35, 42, 59, 60, 64, 65, 66, 74, 74, 76, 84, 90, 92, 98, 104, 104, 123, 129, 136, 136, 138, 146, 146, 148, 148, 156, 159, 163, 164, 165, 181, 182, 182, 184, 185, 187, 210, 215, 222, 224, 245, 246, 249, 249, 250, 250, 250, 250, 266, 268, 272, 275, 284, 287, 287, 288], "ζ = 1/4*": [12, 12, 16, 31, 31, 40, 59, 60, 62, 63, 65, 70, 78, 81, 85, 89, 91, 97, 104, 104, 124, 128, 136, 136, 138, 143, 146, 147, 151, 156, 160, 162, 163, 164, 182, 182, 182, 184, 185, 186, 210, 214, 223, 224, 245, 246, 249, 249, 250, 250, 250, 250, 266, 268, 273, 275, 284, 286, 288, 289], "ζ = 1/2": [22, 22, 23, 23, 31, 31, 58, 58, 62, 62, 68, 68, 83, 83, 87, 87, 93, 93, 104, 104, 126, 126, 136, 136, 140, 140, 147, 147, 155, 155, 160, 160, 164, 164, 182, 182, 184, 184, 185, 185, 212, 212, 224, 224, 246, 246, 249, 249, 249, 249, 250, 250, 267, 267, 274, 274, 285, 285, 289, 289]}}, "density_of_states": {"bin_width_cm-1": 20, "percent_of_modes": [0, 3, 5, 8, 8, 6, 6, 16, 6, 7, 8, 4, 11, 6, 4]}, "mean_frequency_cm-1": 164, "mean_frequency_by_element_cm-1": {"Cr": 227, "As": 143, "Se": 149}, "debye_temperature_of_the_mean_frequency_K": 314, "widest_gap_cm-1": 0, "zero_point_energy_meV_per_atom": 30.4, "vibrational_free_energy_meV_per_atom": {"50 K": 30, "100 K": 25, "200 K": 5, "298 K": -26, "600 K": -164, "1000 K": -407}, "vibrational_entropy_J_per_K_mol_atoms": {"50 K": 4.2, "100 K": 12.3, "200 K": 25.7, "298 K": 34.8, "600 K": 51.7, "1000 K": 64.3}, "isochoric_heat_capacity_J_per_K_mol_atoms": {"50 K": 7.5, "100 K": 15.9, "200 K": 21.9, "298 K": 23.5, "600 K": 24.6, "1000 K": 24.8}, "isochoric_specific_heat_at_298_K_J_per_g_K": 0.323, "mean_on_site_force_constant_N_per_m": {"Cr": 174, "As": 115, "Se": 120}, "rms_displacement_along_one_axis_at_298_K_Å": {"Cr": 0.093, "As": 0.131, "Se": 0.106}, "rms_displacement_along_one_axis_at_0_K_Å": {"Cr": 0.043, "As": 0.048, "Se": 0.043}, "rms_displacement_by_axis_at_298_K_Å": {"Cr": {"a": 0.099, "b": 0.079, "c": 0.101}, "As": {"a": 0.126, "b": 0.104, "c": 0.157}, "Se": {"a": 0.119, "b": 0.088, "c": 0.108}}}, "structure": {"cell": {"a": 9.336, "b": 3.676, "c": 13.117}, "sites": [["Cr", "4c", 0.1547, 0.25, 0.0419], ["As", "4c", 0.0491, 0.25, 0.6464], ["Se", "4c", -0.0019, 0.25, 0.8883], ["Se", "4c", 0.1705, 0.25, 0.4797], ["Se", "4c", 0.293, 0.25, 0.2089]], "relaxed_in": "r²SCAN+rVV10", "starting_structure": "a calculated one from the Alexandria database"}, "ground_state": {"method": "r²SCAN+rVV10", "program": "dft", "energy_above_hull_meV_per_atom": 0, "magnetic_order": "ferromagnetic"}, "notes_on_the_results": {"notes": ["The zone's boundary is listed only where a wave doubles the cell. The softest mode there has 64% of its kinetic energy on Se, 21% on As and 14% on Cr, and moves the atoms mostly along a.", "The spectrum has no gap wider than 6 cm⁻¹.", "The displacements are rough, since they rest on long waves that slide layers, chains or molecules past one another.", "The forces are those of its calculated ferromagnetic order at 0 K."]}, "run_times": {"this_property": ["r²SCAN+rVV10 single point, 83 runs (spin-polarised): from 84 s (20 atoms, 160 k-points) to 15 min (40 atoms, 80 k-points) on 16 vCPUs, summing to 8.2 h.", "PBEsol+U single point, 8 runs (20 atoms, spin-polarised): from 21 s (12 k-points, light settings) to 59 s (20 k-points) on 4 vCPUs (Intel Xeon), summing to 5.0 min.", "PBEsol+U single point (20 atoms, 96 k-points, spin-polarised): 29 s on 16 vCPUs (Intel Xeon).", "PBEsol+U search for the lowest filling of the orbitals, 2 runs (20 atoms, 6 k-points, spin-polarised, light settings): 23 to 24 s each on 4 vCPUs (Intel Xeon).", "PBEsol+U relaxation, 2 runs (20 atoms, spin-polarised): 28 s (84 k-points, 2 steps) and 40 s (48 k-points, 9 steps) on 16 vCPUs (Intel Xeon).", "PBEsol+U single point with band energies, 2 runs (20 atoms, 84 k-points, spin-polarised): 37 s (bands at 17 k-points) and 57 s (bands at 74 k-points) on 16 vCPUs (Intel Xeon).", "PBEsol+U DFPT permittivity and Born charges with their ground state (20 atoms, 84 k-points, 240-point k-mesh for the density and further k-points of its own for the field's response, spin-polarised): 5.0 min on 32 vCPUs (Intel Xeon).", "phonopy, phonon spectrum and thermal properties from given force constants (20 atoms): 3 s on 4 vCPUs (AMD EPYC).", "phonopy, phonon density of states from given force constants (20 atoms): 2 s on 4 vCPUs (AMD EPYC).", "phonopy, phonon dispersion from given force constants (20 atoms): 1 s on 4 vCPUs (AMD EPYC).", "Together these used 135 vCPU-hours."]}}